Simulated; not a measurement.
{"formula": "Ba2Ag3ZnBi4", "space_group": "P-4m2", "property": "relaxed structure and formation energy", "method": {"name": "r²SCAN+rVV10", "program": "our DFT code"}, "notes": ["A learned potential took the relaxation's first steps, and DFT finished it. No distortion of lower symmetry was looked for, except any that an order of spins or orbitals brings, so the crystal may be unstable against one.", "The values with spin–orbit coupling rest on a further run, with no atom moved. All the others leave it out. In our tests on six compounds, our DFT code and VASP differed by 0.01 eV per atom on average in the coupling's effect on the formation energy.", "The hull is built from a list of measured and predicted phases of these elements, in the same method. Most of those were relaxed by a learned potential and then loosely by DFT, which in a few left the potential's cell as it was.", "In our tests the cohesive energies of 22 transition metals missed by 0.4 eV per atom on average, and a compound carries its elements' errors in proportion.", "Without spin–orbit coupling, which lowers free atoms of Tl, Pb, Bi and Po, the cohesive energy is too high.", "The states at the Fermi level are averaged over about 0.1 eV.", "A label such as Ag1 counts that element's sites, in the structure's order.", "The formation energy is relative to bcc Ba, fcc Ag, hcp Zn and rhombohedral Bi.", "Our list of phases has no other structure of this formula, so none was compared."], "values": {"formation_energy_eV_per_atom": -0.47, "energy_above_hull_meV_per_atom": 33, "cohesive_energy_eV_per_atom": 3.05, "band_gap_eV": 0.0, "states_at_fermi_level_per_eV_per_atom": 0.15, "unenhanced_sommerfeld_coefficient_mJ_per_K2_per_mol_of_atoms": 0.36, "density_g_per_cm3": 8.68, "volume_Å3_per_atom": 28.7, "magnetic_order": "none", "formation_energy_with_spin_orbit_eV_per_atom": -0.451, "band_gap_with_spin_orbit_eV": 0.0, "states_at_fermi_level_with_spin_orbit_per_eV_per_atom": 0.19, "dimensions_of_bonding": 3, "is_polar": false, "nearest_neighbours_Å": {"Ag–Bi": 2.79, "Zn–Bi": 2.89, "Ba–Bi": 3.74}, "neighbours": {"Ba": "8 Bi (4 at 3.74 and 4 at 3.91 Å), 6 Ag at 3.78 Å and 2 Zn at 3.78 Å [1 more Bi at 4.37 Å]", "Ag1": "4 Bi at 2.89 Å, 4 Zn at 3.49 Å and 4 Ba at 3.78 Å", "Ag2": "5 Bi (1 at 2.79 and 4 at 2.94 Å) and 4 Ba at 3.78 Å", "Zn": "4 Bi at 2.89 Å, 4 Ag at 3.49 Å and 4 Ba at 3.78 Å", "Bi1 and Bi2": "4 Ag at 2.94 Å, 4 Bi at 3.49 Å and 4 Ba at 3.91 Å [distorted cuboctahedron]", "Bi3": "3 Ag (1 at 2.79 and 2 at 2.89 Å), 2 Zn at 2.89 Å and 4 Ba at 3.74 Å [1 more Ba at 4.37 Å]"}, "lowest_mixture_of_other_formulas": [{"formula": "BaBi2", "space_group": "P2_1/m", "share_of_atoms": 0.6, "formation_energy_eV_per_atom": -0.817, "structure_is_by_analogy": true}, {"formula": "Ag2Zn", "space_group": "P-62m", "share_of_atoms": 0.3, "formation_energy_eV_per_atom": -0.041, "structure_is_from": "Alexandria"}, {"formula": "Ag", "share_of_atoms": 0.1}], "energy_above_that_mixture_meV_per_atom": 33}, "structure": {"cell": {"a": 4.935, "c": 11.786}, "sites": [["Ba", "2g", 0, 0.5, 0.2425], ["Ag", "1a", 0, 0, 0], ["Ag", "2g", 0, 0.5, 0.6352], ["Zn", "1b", 0.5, 0.5, 0], ["Bi", "1c", 0.5, 0.5, 0.5], ["Bi", "1d", 0, 0, 0.5], ["Bi", "2g", 0, 0.5, 0.8717]], "relaxed_in": "r²SCAN+rVV10", "before_relaxation": {"source": "a calculated one from the Alexandria database", "space_group": "P-4m2", "cell": {"a": 5.018, "c": 11.973}, "sites": [["Ba", "2g", 0, 0.5, 0.244], ["Ag", "1a", 0, 0, 0], ["Ag", "2g", 0, 0.5, 0.6351], ["Zn", "1b", 0.5, 0.5, 0], ["Bi", "1c", 0.5, 0.5, 0.5], ["Bi", "1d", 0, 0, 0.5], ["Bi", "2g", 0, 0.5, 0.8719]]}}, "notes_on_the_results": {"notes": ["No lower state came from starting with parallel spins."], "on_the_method": {"known_error": "On compounds with a large volume per atom in our tests, it missed measured formation enthalpies by 0.06 eV per atom and volumes by 1.7% on average. Its competing phases and elements may have used any of our builds. Put on one zero, their energies agreed within 0.13 meV per atom in nine of ten, but about one magnetic run in fifty ended in another state."}}, "run_times": {"relaxation_and_ground_state": ["The learned potential PET-MAD, first guess at the structure, which DFT may not use (10 atoms): 10 s on 4 vCPUs (AMD EPYC).", "Our DFT code, r²SCAN+rVV10 single point, 5 runs (10 atoms): from 13 s (100 k-points, light settings) to 30 s (294 k-points) on 4 vCPUs (AMD EPYC), summing to 96 s.", "Our DFT code, r²SCAN+rVV10 relaxation (10 atoms, 128 k-points, 5 steps): 11 s on 16 vCPUs (AMD EPYC).", "Our DFT code, r²SCAN+rVV10 single point with band energies (10 atoms, 192 k-points, bands at 102 k-points): 21 s on 16 vCPUs (AMD EPYC).", "Our DFT code, r²SCAN+rVV10 single point with density of states (10 atoms, 72 k-points, 576-point k-mesh for the density of states): 16 s on 16 vCPUs (AMD EPYC).", "Our DFT code, r²SCAN+rVV10+SOC single point with density of states (10 atoms, 72 k-points, 576-point k-mesh for the density of states): 43 s on 16 vCPUs (AMD EPYC).", "Together these used 31 vCPU-minutes."]}}